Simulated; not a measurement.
{"formula": "Mg17CoAl11", "space_group": "Cm", "property": "relaxed structure and formation energy", "method": {"name": "r²SCAN", "program": "dft", "known_error": "On magnetic metals in our tests, it missed measured formation enthalpies by 0.08 eV per atom and volumes by 2% on average. Its competing phases and elements may have used any of our builds. Put on one zero, their energies agreed within 0.13 meV per atom in nine of ten, but about one magnetic run in fifty ended in another state."}, "notes": ["A learned potential took the relaxation's first steps, and DFT finished it. No distortion of lower symmetry was looked for, except any that an order of spins or orbitals brings, so the crystal may be unstable against one.", "The hull is built from a list of measured and predicted phases of these elements, in the same method. Most of those were relaxed by a learned potential and then loosely by DFT, which in a few left the potential's cell as it was.", "In our tests the cohesive energies of 22 transition metals missed by 0.4 eV per atom on average, and a compound carries its elements' errors in proportion.", "The states at the Fermi level are averaged over about 0.1 eV.", "A label such as Mg1 counts that element's sites, in the structure's order.", "The formation energy is relative to hcp Mg, ferromagnetic fcc Co (lower in r²SCAN than its usual form) and fcc Al.", "Our list of phases has no other structure of this formula, so none was compared.", "r²SCAN puts the magnetic metals Cr, Fe and Co too low in energy beside many of their compounds, so one that has been made can seem unstable, most of all where that element is among its competing phases. In our tests, the formation energies of CoSb, Co₂P, Zr₂Co, HfCo₂, FeGe, FeSi and Cr₃Si lay about 0.1 to 0.2 eV per atom above measured ones, but those of Pt's alloys with Cr or Fe (CrPt₃, FePt, FePt₃ and Fe₃Pt) lay about as far below.", "r²SCAN can give a metal moments that are too large, or that the real one lacks, and can choose the wrong order."], "structure": {"cell": {"a": 10.368, "b": 14.768, "c": 8.876, "beta": 124.94}, "sites": [["Mg", "2a", 0, 0, 0], ["Mg", "2a", 0.0013, 0, 0.365], ["Mg", "2a", 0.3225, 0, 0.0709], ["Mg", "2a", 0.3567, 0, 0.7048], ["Mg", "2a", 0.6203, 0, 0.6399], ["Mg", "4b", 0.0201, 0.3023, 0.6747], ["Mg", "4b", 0.0478, 0.3588, 0.3598], ["Mg", "4b", 0.2034, 0.2006, 0.0441], ["Mg", "4b", 0.3338, 0.3331, 0.369], ["Mg", "4b", 0.3439, 0.3454, 0.7464], ["Mg", "4b", 0.4437, 0.1575, 0.959], ["Co", "2a", 0.8368, 0, 0.5479], ["Al", "2a", 0.6523, 0, 0.2129], ["Al", "4b", 0.0856, 0.0894, 0.7195], ["Al", "4b", 0.1887, 0.1828, 0.5483], ["Al", "4b", 0.2261, 0.409, 0.9939], ["Al", "4b", 0.2774, 0.0897, 0.3556], ["Al", "4b", 0.4985, 0.3183, 0.1717]], "relaxed_in": "r²SCAN", "before_relaxation": {"source": "a calculated one from the Open Quantum Materials Database", "space_group": "Cm", "cell": {"a": 10.442, "b": 14.829, "c": 8.92, "beta": 124.92}, "sites": [["Mg", "2a", 0, 0, 0], ["Mg", "2a", 0.0012, 0, 0.3664], ["Mg", "2a", 0.3221, 0, 0.0672], ["Mg", "2a", 0.3571, 0, 0.7039], ["Mg", "2a", 0.6229, 0, 0.6422], ["Mg", "4b", 0.0205, 0.3023, 0.6741], ["Mg", "4b", 0.0481, 0.3606, 0.3596], ["Mg", "4b", 0.2044, 0.2005, 0.0439], ["Mg", "4b", 0.3336, 0.3332, 0.3693], ["Mg", "4b", 0.3432, 0.3453, 0.7457], ["Mg", "4b", 0.4444, 0.1581, 0.958], ["Co", "2a", 0.8358, 0, 0.5485], ["Al", "2a", 0.6525, 0, 0.2117], ["Al", "4b", 0.0845, 0.0897, 0.7189], ["Al", "4b", 0.189, 0.1828, 0.5489], ["Al", "4b", 0.2267, 0.409, 0.9944], ["Al", "4b", 0.2778, 0.0897, 0.3547], ["Al", "4b", 0.4994, 0.318, 0.1726]]}}, "values": {"formation_energy_eV_per_atom": -0.018, "energy_above_hull_meV_per_atom": 46, "cohesive_energy_eV_per_atom": 2.55, "band_gap_eV": 0.0, "states_at_fermi_level_per_eV_per_atom": 0.34, "unenhanced_sommerfeld_coefficient_mJ_per_K2_per_mol_of_atoms": 0.8, "density_g_per_cm3": 2.29, "volume_Å3_per_atom": 19.21, "magnetic_order": "antiferromagnetic", "kind_of_order_is_decided_in_this_method": true, "net_moment_μB_per_formula_unit": 0.0, "dimensions_of_bonding": 3, "is_polar": true, "nearest_neighbours_Å": {"Co–Al": 2.45, "Al–Al": 2.64, "Mg–Co": 2.79, "Mg–Al": 2.82, "Mg–Mg": 2.94}, "neighbours": {"Mg1": "7 Mg at 2.95 to 3.53 Å, 8 Al at 3.09 to 3.36 Å and 1 Co at 3.35 Å", "Mg2": "1 Co at 2.95 Å, 4 Mg (2 at 3.03, 1 at 3.15 and 1 at 3.23 Å) and 11 Al at 3.04 to 3.20 Å", "Mg3, Mg6 and Mg8": "5 Al at 2.85 to 3.19 Å and 8 Mg at 3.01 to 3.53 Å", "Mg4": "7 Mg at 3.00 to 3.47 Å and 8 Al at 3.02 to 3.43 Å", "Mg5": "1 Co at 2.79 Å, 4 Al (2 at 2.99 and 2 at 3.24 Å) and 8 Mg at 2.99 to 3.36 Å", "Mg7": "4 Al at 2.88 to 2.99 Å, 7 Mg at 2.94 to 3.15 Å and 1 Co at 3.22 Å", "Mg9": "5 Al (2 at 2.92, 1 at 3.05 and 2 at 3.07 Å), 1 Co at 2.92 Å and 7 Mg at 2.94 to 3.63 Å [3 more Al at 3.53 to 3.63 Å]", "Mg10": "4 Al at 2.82 to 3.21 Å, 1 Co at 2.86 Å and 8 Mg at 2.95 to 3.30 Å", "Mg11": "5 Al at 2.88 to 3.21 Å and 8 Mg (7 at 3.00 to 3.18 and 1 at 3.57 Å)", "Co": "3 Al (1 at 2.45 and 2 at 2.49 Å) and 9 Mg at 2.79 to 3.35 Å [distorted icosahedron]", "Al1": "1 Co at 2.45 Å, 2 Al at 2.81 Å and 8 Mg at 2.89 to 3.10 Å", "Al2": "1 Co at 2.49 Å, 2 Al at 2.64 and 2.69 Å and 9 Mg at 2.82 to 3.36 Å [distorted icosahedron]", "Al3, Al5 and Al6": "3 Al at 2.65 to 2.74 Å and 8 Mg at 2.87 to 3.24 Å", "Al4": "3 Al (1 at 2.68, 1 at 2.69 and 1 at 2.81 Å) and 9 Mg at 2.85 to 3.43 Å [distorted icosahedron]"}, "lowest_mixture_of_other_formulas": [{"formula": "Mg3Al2", "space_group": "P4_132", "share_of_atoms": 0.56, "formation_energy_eV_per_atom": -0.018, "structure_is_from": "OQMD"}, {"formula": "Mg", "share_of_atoms": 0.25}, {"formula": "Co2Al9", "space_group": "P2_1/c", "share_of_atoms": 0.19, "formation_energy_eV_per_atom": -0.283, "structure_is_from": "the Materials Project"}], "energy_above_that_mixture_meV_per_atom": 46}, "run_times": {"relaxation_and_ground_state": ["The learned potential PET-OMat, first guess at the structure, which DFT may not use (29 atoms): 11 s on 4 vCPUs (AMD EPYC).", "r²SCAN single point, 12 runs: from 10 s (29 atoms, 60 k-points, light settings) to 7.0 min (58 atoms, 96 k-points, spin-polarised) on 16 vCPUs, summing to 23 min.", "r²SCAN relaxation (29 atoms, 80 k-points, spin-polarised, 4 steps): 2.5 min on 16 vCPUs (Intel Xeon).", "r²SCAN single point with band energies (58 atoms, 96 k-points, bands at 89 k-points, spin-polarised): 11 min on 16 vCPUs (Intel Xeon).", "Together these used 9.8 vCPU-hours."]}}